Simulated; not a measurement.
{"formula": "Hf3Pd2Si4", "space_group": "C2/m", "property": "electric field gradients and quadrupole couplings", "method": {"name": "r²SCAN", "program": "our DFT code", "known_error": "In our tests on 74 crystals, 83 quadrupole couplings of various elements lay typically 10% from the measured ones, and within 25% four times in five, though small ones can be far off."}, "notes": ["The gradients are for atoms at rest. Vzz is the tensor's principal value of largest size. A coupling is the size of eQVzz/h, for the isotope's tabulated quadrupole moment Q (Stone, IAEA, INDC(NDS)-0833, 2021). A site's number counts its element's sites in the structure's order.", "Spin–orbit coupling is left out, which can move the gradients at and beside Hf. In our tests it moved some heavy elements' by next to nothing, and Bi's in Bi₂Se₃ by over half.", "The gradient at Pd is what is left of large parts that cancel. In our repeats of gradients over 0.3 × 10²¹ V/m² that passed our other checks, our DFT code's and VASP's sizes differed by over a quarter at 3 of 36 sites of Pd and 12 of 55 of Pt."], "caution": "Some of these results are doubtful; see the notes after them.", "values": {"sites": {"Hf1": {"Vzz_1e21_V_per_m2": 3.03, "asymmetry": 0.84, "Vzz_axis": "along b", "isotope": "177Hf", "quadrupole_coupling_size_MHz": 247, "highest_NQR_line_MHz": 49.0}, "Hf2": {"Vzz_1e21_V_per_m2": -10.9, "asymmetry": 0.12, "Vzz_axis": "at 31° to its shortest bond (to Si)", "isotope": "177Hf", "quadrupole_coupling_size_MHz": 886, "highest_NQR_line_MHz": 190}, "Pd": {"Vzz_1e21_V_per_m2": -4.09, "asymmetry": 0.97, "isotope": "105Pd", "quadrupole_coupling_size_MHz": 65.3, "highest_NQR_line_MHz": 17.4}, "Si1": {"Vzz_1e21_V_per_m2": -3.02, "asymmetry": 0.73}, "Si2": {"Vzz_1e21_V_per_m2": -3.42, "asymmetry": 0.31}}}, "structure": {"cell": {"a": 10.049, "b": 3.968, "c": 7.828, "beta": 110.95}, "sites": [["Hf", "2a", 0, 0, 0], ["Hf", "4i", 0.3734, 0, 0.3031], ["Pd", "4i", 0.3318, 0, 0.6719], ["Si", "4i", 0.0823, 0, 0.4194], ["Si", "4i", 0.2785, 0, 0.9379]], "relaxed_in": "r²SCAN", "starting_structure": "a calculated one from the Alexandria database"}, "ground_state": {"method": "r²SCAN", "program": "our DFT code", "energy_above_hull_meV_per_atom": 91, "magnetic_order": "none"}, "notes_on_the_results": {"notes": ["At Pd, Si1 and Si2, a coarser mesh of k-points may change the gradient by up to a quarter, or by 0.04 × 10²¹ V/m² where it is small.", "Where the asymmetry is near 1, Vzz's sign and axis say little."]}, "run_times": {"this_property": ["Our DFT code, r²SCAN single point with electric field gradients, 2 runs (9 atoms): 55 s (1,512 k-points) and 63 s (3,240 k-points) on 16 vCPUs (Intel Xeon)."]}}